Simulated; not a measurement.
{"material": "amorphous Sr₀.₈Nb₀.₂O₁.₃ on 4H-SiC", "family": "amorphous insulators on GaN and silicon carbide", "design": {"channel": "4H-SiC", "host": "Sr", "guest": "Nb", "share": 0.2, "nitrogen": 0}, "what": "one cell of amorphous Sr₀.₈Nb₀.₂O₁.₃", "formula": "Nb8Sr32O52", "method": "Quenched from the melt with the learned potential PET-MAD, which also gave the vibrations, and relaxed with its cell in r²SCAN (our DFT code). The gap with vibrations is from one snapshot, so its difference from the gap at rest is noisy. A gap is at Γ. It passes over one filled level for every 20 anions, and up to as many empty ones that are spread over fewer than ten atoms. Our DFT code is version 0.2.0, and VASP is version 6.6.1, in our patched build r10. PET-MAD gives forces in two ways, as the gradient of its energy and by a quicker direct prediction, which needn't agree with it. This cell was quenched with the gradient, and the glasses in the method's own check against measurements with the direct forces. The optical permittivity is from r²SCAN in VASP.", "check_against_measurements": {"summary": "Barriers for holes were compared with 18 photoemission values from three groups, mostly of simple oxides on GaN. A change of insulator within one group's values was 0.63 eV off, against 1.03 eV for predicting no change, but among the metal oxides alone it was hardly better than predicting no change. Barriers for electrons failed the same check (1.6 eV off, no better than no change), and oxynitrides, the interface's own dipole and the other properties are unchecked.", "properties": {"barrier for holes": {"bar": "missed, with an error in a change of 0.63 eV, where 0.5 was allowed and predicting no change gives 1.03", "least_change_taken_as_resolved": "0.65 eV"}}, "failed": {"barrier for electrons": "an error in a change of 1.63 eV, against a bar of 0.50 and 1.60 for predicting no change"}}, "known_limit": "Against 12 measured cases on GaN and SiC, ten of this method's conduction edges were within about 0.8 eV, as often high as low. MgO's was about 3 eV too low, and that of an oxide of Al and Ti 1.5 eV too high. So a change in the barrier for electrons between insulators was no better than predicting none.", "caveats": ["By our own rule, a cell is partly crystallised if its cations' strongest Bragg peak is over half a perfect crystal's. Glassy ones have 0.15 to 0.4 of it, and some lie between.", "The hybrid's gaps of these glasses can miss those of real films by about 2 eV either way. Silica's is 9.9 eV against a measured 8.9 (Afanas'ev and Stesmans, 2000), and MgO's barriers on GaN are 2.3 eV for holes and 0.1 for electrons, against a measured 1.2 and 2.8 (Supardan and colleagues, 2019)."], "quench_ps": 13.8, "partly_crystallised": false, "density_g_cm3": 4.094, "optical_permittivity_zz": 3.128, "gap_ev": {"r2scan": 2.598, "hse06": 3.503, "dielectric_dependent_pbe0": 4.79, "dielectric_dependent_pbe0_with_vibrations": 4.884}, "cations": {"Nb": {"anions_around": 4.625, "median_bond_angstrom": 1.896}, "Sr": {"anions_around": 5.438, "median_bond_angstrom": 2.516}}, "largest_force_left_ev_angstrom": 0.037, "structure_from_learned_potential": {"lattice_angstrom": [[12.175, 0.0, 0.0], [0.0, 12.175, 0.0], [0.0, 0.0, 12.175]], "sites_fractional": [["Sr", 0.3245, 0.0605, 0.6924], ["O", 0.9964, 0.5826, 0.827], ["O", 0.5016, 0.9969, 0.7512], ["Nb", 0.8552, 0.1816, 0.6494], ["Sr", 0.6265, 0.5409, 0.0976], ["O", 0.3251, 0.0576, 0.5012], ["Sr", 0.3377, 0.1076, 0.1238], ["O", 0.4154, 0.0015, 0.2697], ["O", 0.9086, 0.0184, 0.284], ["O", 0.0197, 0.7812, 0.6086], ["Sr", 0.8598, 0.0191, 0.9465], ["Sr", 0.504, 0.1217, 0.4034], ["Sr", 0.0463, 0.2476, 0.9042], ["O", 0.4207, 0.4088, 0.7187], ["Sr", 0.8565, 0.4552, 0.7164], ["Sr", 0.6144, 0.3241, 0.591], ["O", 0.7075, 0.1367, 0.602], ["Sr", 0.747, 0.7448, 0.9128], ["Nb", 0.5214, 0.9911, 0.9043], ["O", 0.508, 0.7277, 0.3165], ["O", 0.3452, 0.7602, 0.1732], ["Sr", 0.6964, 0.9594, 0.6888], ["O", 0.7811, 0.8107, 0.5576], ["O", 0.5295, 0.127, 0.9748], ["O", 0.9334, 0.2728, 0.7495], ["O", 0.9103, 0.1768, 0.0446], ["O", 0.6803, 0.9864, 0.1713], ["Nb", 0.3729, 0.641, 0.2728], ["Sr", 0.5729, 0.39, 0.332], ["Sr", 0.0446, 0.1385, 0.1813], ["Sr", 0.382, 0.6993, 0.9728], ["Sr", 0.6591, 0.6673, 0.4212], ["O", 0.4547, 0.8862, 0.99], ["O", 0.5724, 0.6504, 0.935], ["Sr", 0.8421, 0.181, 0.3928], ["O", 0.9039, 0.5924, 0.5718], ["O", 0.8422, 0.0694, 0.7607], ["Sr", 0.1124, 0.6447, 0.4532], ["Sr", 0.1087, 0.4286, 0.2587], ["Sr", 0.3048, 0.894, 0.3947], ["O", 0.8816, 0.8276, 0.7778], ["O", 0.8272, 0.5741, 0.0188], ["O", 0.667, 0.9398, 0.8966], ["Sr", 0.2774, 0.24, 0.3941], ["O", 0.0597, 0.039, 0.8895], ["O", 0.9444, 0.3055, 0.2862], ["O", 0.318, 0.055, 0.9075], ["O", 0.2047, 0.2496, 0.193], ["O", 0.117, 0.8317, 0.3533], ["Sr", 0.8709, 0.4579, 0.4144], ["Sr", 0.572, 0.3147, 0.9027], ["Sr", 0.3464, 0.3893, 0.1409], ["O", 0.4518, 0.3016, 0.4736], ["O", 0.9957, 0.5743, 0.3248], ["O", 0.2074, 0.3494, 0.8352], ["O", 0.1973, 0.923, 0.7606], ["O", 0.3141, 0.6568, 0.4157], ["Nb", 0.975, 0.5558, 0.9756], ["Sr", 0.6119, 0.1787, 0.1558], ["Sr", 0.5142, 0.8674, 0.184], ["Sr", 0.1377, 0.7256, 0.7799], ["Sr", 0.5818, 0.5649, 0.7393], ["O", 0.4073, 0.434, 0.955], ["O", 0.6695, 0.2204, 0.337], ["O", 0.5807, 0.5207, 0.5296], ["O", 0.0098, 0.4147, 0.0197], ["O", 0.7622, 0.6464, 0.7391], ["O", 0.8657, 0.8556, 0.0864], ["O", 0.9454, 0.0926, 0.5573], ["O", 0.6733, 0.3981, 0.7644], ["O", 0.652, 0.352, 0.0731], ["Sr", 0.3721, 0.4763, 0.5237], ["Nb", 0.3218, 0.4453, 0.8283], ["Nb", 0.8677, 0.7253, 0.6504], ["Sr", 0.1502, 0.797, 0.1534], ["O", 0.2028, 0.8099, 0.9504], ["O", 0.7366, 0.5372, 0.2814], ["O", 0.8265, 0.3158, 0.5584], ["O", 0.256, 0.5615, 0.2003], ["O", 0.4459, 0.2474, 0.2311], ["O", 0.4694, 0.5236, 0.2263], ["Sr", 0.844, 0.3448, 0.1211], ["Nb", 0.8112, 0.9244, 0.2107], ["O", 0.0406, 0.6538, 0.0662], ["Nb", 0.1941, 0.965, 0.9251], ["Sr", 0.9583, 0.8925, 0.4413], ["Sr", 0.0123, 0.9663, 0.7081], ["Sr", 0.8788, 0.6577, 0.2074], ["O", 0.2894, 0.5962, 0.8097], ["O", 0.1716, 0.9924, 0.0829], ["O", 0.7955, 0.8123, 0.3112], ["O", 0.2076, 0.4181, 0.4323]]}, "structure_after_r2scan": {"lattice_angstrom": [[12.111, -0.041, 0.386], [-0.041, 12.115, -0.556], [0.386, -0.556, 12.144]], "sites_fractional": [["Sr", 0.3385, 0.0978, 0.7061], ["O", 0.0163, 0.5686, 0.8318], ["O", 0.5013, 0.991, 0.7494], ["Nb", 0.8541, 0.1884, 0.654], ["Sr", 0.6232, 0.5538, 0.1112], ["O", 0.3068, 0.0841, 0.515], ["Sr", 0.3338, 0.0959, 0.1339], ["O", 0.3853, 0.9843, 0.2739], ["O", 0.9031, 0.0206, 0.2763], ["O", 0.025, 0.7987, 0.5892], ["Sr", 0.8648, 0.0104, 0.9359], ["Sr", 0.482, 0.1305, 0.3892], ["Sr", 0.039, 0.2487, 0.8997], ["O", 0.4535, 0.279, 0.741], ["Sr", 0.8583, 0.4657, 0.7202], ["Sr", 0.6048, 0.3185, 0.588], ["O", 0.7046, 0.1483, 0.6271], ["Sr", 0.7472, 0.7448, 0.9197], ["Nb", 0.5149, 0.9887, 0.9019], ["O", 0.5271, 0.7109, 0.2718], ["O", 0.3496, 0.7368, 0.1524], ["Sr", 0.6951, 0.9659, 0.6862], ["O", 0.7903, 0.8151, 0.5612], ["O", 0.5351, 0.1237, 0.9843], ["O", 0.9156, 0.2847, 0.7658], ["O", 0.8941, 0.1802, 0.0444], ["O", 0.657, 0.9987, 0.2255], ["Nb", 0.3737, 0.6372, 0.2633], ["Sr", 0.565, 0.4001, 0.3436], ["Sr", 0.0346, 0.142, 0.1704], ["Sr", 0.3825, 0.6892, 0.9555], ["Sr", 0.6458, 0.6797, 0.4149], ["O", 0.4465, 0.8831, 0.9836], ["O", 0.5738, 0.6528, 0.9468], ["Sr", 0.8364, 0.1877, 0.3956], ["O", 0.9277, 0.5961, 0.5816], ["O", 0.8544, 0.0663, 0.7534], ["Sr", 0.1129, 0.6484, 0.4434], ["Sr", 0.1053, 0.4242, 0.2638], ["Sr", 0.2817, 0.9063, 0.4165], ["O", 0.9199, 0.8164, 0.7872], ["O", 0.835, 0.5713, 0.021], ["O", 0.6637, 0.9353, 0.8869], ["Sr", 0.2501, 0.259, 0.4242], ["O", 0.0674, 0.0442, 0.8882], ["O", 0.9347, 0.3093, 0.2867], ["O", 0.3279, 0.0517, 0.9126], ["O", 0.202, 0.2445, 0.2107], ["O", 0.1113, 0.835, 0.3434], ["Sr", 0.8575, 0.4657, 0.4215], ["Sr", 0.5972, 0.3051, 0.8957], ["Sr", 0.3548, 0.3682, 0.1417], ["O", 0.4287, 0.3237, 0.48], ["O", 0.9839, 0.5731, 0.3269], ["O", 0.222, 0.2958, 0.8058], ["O", 0.2075, 0.9238, 0.752], ["O", 0.3252, 0.6831, 0.4118], ["Nb", 0.9865, 0.5554, 0.9809], ["Sr", 0.6295, 0.1858, 0.1547], ["Sr", 0.5063, 0.8636, 0.1701], ["Sr", 0.1149, 0.7346, 0.7699], ["Sr", 0.5807, 0.5776, 0.7369], ["O", 0.4022, 0.405, 0.9477], ["O", 0.6601, 0.2366, 0.3645], ["O", 0.5755, 0.5342, 0.5269], ["O", 0.0223, 0.4193, 0.0292], ["O", 0.762, 0.6636, 0.7331], ["O", 0.8273, 0.8626, 0.0811], ["O", 0.9472, 0.0994, 0.5485], ["O", 0.6678, 0.4153, 0.7568], ["O", 0.6532, 0.3588, 0.078], ["Sr", 0.3626, 0.5072, 0.5311], ["Nb", 0.3503, 0.3784, 0.8079], ["Nb", 0.878, 0.7346, 0.6481], ["Sr", 0.1633, 0.8111, 0.1483], ["O", 0.2069, 0.807, 0.931], ["O", 0.7367, 0.5396, 0.2845], ["O", 0.8359, 0.3168, 0.5649], ["O", 0.2548, 0.549, 0.2111], ["O", 0.4525, 0.2327, 0.2311], ["O", 0.4625, 0.5068, 0.2321], ["Sr", 0.8424, 0.3635, 0.1287], ["Nb", 0.7915, 0.9294, 0.221], ["O", 0.043, 0.6673, 0.07], ["Nb", 0.1997, 0.9641, 0.9151], ["Sr", 0.9496, 0.9015, 0.4358], ["Sr", 0.0348, 0.9839, 0.6917], ["Sr", 0.8824, 0.6621, 0.2164], ["O", 0.3594, 0.5179, 0.7469], ["O", 0.1638, 0.993, 0.0758], ["O", 0.7883, 0.8207, 0.3182], ["O", 0.1928, 0.4502, 0.4458]]}, "run_times": ["r²SCAN and HSE06 on the channel's crystal in our DFT code (8 atoms): 8 s on 16 vCPUs (Intel Xeon).", "melt and quench of the insulator on the channel with PET-MAD, 10 runs (272 atoms): 1,213 to 1,842 s each on 16 vCPUs (AMD EPYC).", "r²SCAN relaxation of the stack in our DFT code, 10 runs (368 atoms): 256 to 598 s each on 16 vCPUs (AMD EPYC, Intel Xeon).", "melt, quench and vibrations of the glass with PET-MAD, on its energy's gradient, 6 runs (92 atoms): 2,412 to 2,816 s each on 4 vCPUs (AMD EPYC).", "r²SCAN relaxation of the glass in our DFT code, 6 runs (92 atoms): 139 to 816 s each on 16 vCPUs (AMD EPYC, Intel Xeon).", "levels of the glass in our DFT code, once with HSE06 and twice with dielectric-dependent PBE0, 6 runs (92 atoms): 208 to 724 s each on 16 vCPUs (AMD EPYC, Intel Xeon)."]}